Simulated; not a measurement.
{"title": "Selective deposition: the packing of a layer of hexyne [3-hexyne] on amorphous MoO₃ with 4.1 OH per nm² (a model of molybdenum's native oxide)", "series": [{"series": "Selective deposition: a layer of hexyne [3-hexyne] on each surface", "what_changes": "the surface"}, {"series": "Selective deposition: a layer of each inhibitor on amorphous MoO₃ with 4.1 OH per nm² (a model of molybdenum's native oxide)", "what_changes": "the inhibitor"}], "layer": "a layer of C₆H₁₁ from hexyne, held by C–O bonds, in place of some of the face's H", "equation": "hexyne + H* → C₆H₁₁*", "notation": "A star marks what is bound to the surface.", "method": {"slab": "The slab is a free film of fixed area, which a learned potential quenched from the melt, gave three split water molecules on top, and annealed. r²SCAN+rVV10 then relaxed it, and found no lower form in three anneals of 2 ps from 600 K. Its lower part is held, and its back is bare. For this record DFT relaxed all but the 43 held atoms of the slab's 105 (Mo₂₄H₆O₇₅), in a periodic cell of 13.00 by 13.00 Å at 120° (1.46 nm²) that is 30 Å high.", "dft": "Plane-wave PAW DFT, with a cutoff of 540 eV (around which the plane waves fade out), the Γ point alone, Gaussian smearing of 0.01 eV and a dipole correction. Each gas is one molecule in a box, at the same cutoff. Structures were converged on r²SCAN+rVV10's own forces, nearly always to 0.04 eV/Å, and to 0.1 unless a doubt says otherwise, by our optimiser, in which a learned potential only chooses the next point. Each energy is then a single point with a search for lower electronic states, magnetic ones included. The values in HSE06-D3(BJ), optB88-vdW and rev-vdW-DF2 are such single points on r²SCAN+rVV10's structures, and not those methods' own minima or saddles.", "form": "Its form is the product of a first reaction on the clean face: addition of the face's O–H across its C≡C bond. Our rule on r²SCAN+rVV10's rates picked it as the likeliest to last, of the forms that were calculated.", "search": "Molecules were added one at a time, from 405 starts in all, which the potential PET-MAD (PET-MAD-S 1.6, learned from r²SCAN without spin), with D3(BJ) added, relaxed and ranked. In that search each took the lowest site that was left, and the earlier ones kept theirs, though DFT may have preferred other sites at each coverage. The best were also annealed from 450 K with a second learned potential. At each listed coverage DFT took a few steps from the best few of each search, and relaxed the lowest. A lower packing may exist."}, "known_errors": ["This method's transition states missed our check against measurements: r²SCAN+rVV10 put 18 of 19, mostly of small molecules on silicon and metals, lower against the gas than experiments do, and was off by 0.38 eV on average (76% of their mean size, or 3.7 decades in a rate at 250 °C), and rev-vdW-DF2 by 0.30 eV (59%). A second check judged r²SCAN+rVV10's mean errors by pass marks that we fixed beforehand. Its measurements are mostly of small molecules, and its desorptions mostly of weakly bound ones, near 200 K. The 55 free-energy barriers to desorption from metals were 22% off, mostly too high, which passes, but is no better than guessing one value for all (rev-vdW-DF2 was 30% off, mostly too low, and misses). Without Au and Ag r²SCAN+rVV10's error is 32%, which would miss. The 31 on bare oxides and graphite were 18% off, which passes (rev-vdW-DF2 was 29% off, and misses). The 20 prefactors of desorption were 1.5 decades off, mostly too high, which only just passes, but is no better than guessing one value for all. The 16 free-energy barriers to a first reaction on metals were 26% off, mostly too low, which misses (rev-vdW-DF2 was 26% off, mostly too low, and misses). The 14 free-energy barriers to a layer's decomposition on metals were 51% off, mostly too high, which misses, and is no better than guessing one value for all (rev-vdW-DF2 was 50% off, and misses). The worst was four times too high, in a perfect layer that left its fragments no free site, and 3 more layers gave no value. The 10 chances that a precursor reacts at a collision were 4.2 decades off, too high in 8, which misses, and is no better than guessing one value for all (rev-vdW-DF2 was 4.0 decades off, too high in 8, and misses). About half of those references are our estimates from the dose that saturates a face, whereas the calculation is for its best site. The 12 chances that H₂ or CH₄ reacts at a collision with a metal were 1.6 decades off, too high in 12, which passes (rev-vdW-DF2 was 1.0 decades off, too high in 10, and passes). The 43 full layers' densities were 27% off, which misses. On metals the outcome was right for 42 of 43 molecules that react on heating, and 18 of 27 that leave whole, which misses. Another 5 of its slowest cases hadn't ended. No rate was checked for a precursor of Mo, Ru or Hf, on a native oxide, or for any precursor on a layer.", "Of 30 random early layers that were searched again, twice as hard and from another seed, 28 (nine on conductors) were compared in r²SCAN+rVV10, as the other two had since been given another form. The full layer's count changed in 10 (36%), by one molecule in seven and by two in three, so its density is rough. At the same coverage the mean energy of adding moved by 0.05 eV on average (4% of its mean size), either way. The first molecule's moved by over 0.1 eV in five, and by 0.69 eV (32%) at most.", "This is one patch of 1.5 nm² of one glass, whose sites differ from each other and from other patches'. It has a hollow about 5 Å deep. All of its Mo is Mo(VI), where a real native oxide has lower oxides and the metal beneath it, which can take or give electrons.", "Every molecule takes one form, that of the first on the clean face, and counts only if it lies about as close to the face as that. Later reactions, such as further bonds to the face or cross-links, are left out, as are the barriers to adding each molecule. The cell holds a whole number of molecules, so the density comes in steps of 0.68 per nm². A real layer has disorder and gaps that so small a cell can't show.", "Energies are electronic ones, extrapolated to no smearing, with no zero-point, thermal or entropy terms and no spin–orbit coupling. They hold for this slab and coverage, and the slab's size wasn't varied for this case.", "These are calculated steps on ideal slabs, and no forecast of whether or where a film grows, even where the methods agree. A rule that we built on such steps called 22 of 50 published cases of selective deposition rightly (44%), where always saying “no selectivity” gets 25."], "doubts": ["Some of these results are doubtful; see the notes after them."], "coverages": {"about": "An energy of adding is the equation's, for each molecule that was added since the row before, and is negative where that is favourable. Heights are those of each molecule's top atom above the clean face's four highest heavy atoms. The hidden share and the widest opening (a circle's diameter) are of the molecules' van der Waals spheres, seen from straight above. The spacing is the mean distance to the nearest molecule's foot. Charges are Bader's, for each molecule's largest fragment. All but the energies are r²SCAN+rVV10's.", "in_order": [{"molecules": 0, "per_nm2": 0.0, "protons_on_the_face": {"O–H": 6}, "dipole_e_Å": 0.27, "levels_from_the_vacuum_eV": {"highest_filled": -8.36, "lowest_empty": -6.07}}, {"molecules": 1, "per_nm2": 0.7, "energy_of_adding_eV": {"r²SCAN+rVV10": -1.92, "rev-vdW-DF2": -1.86, "optB88-vdW": -2.07, "HSE06-D3(BJ)": -1.84}, "bonds_to_the_face": {"C–O": {"for_each_molecule": 1.0, "mean_Å": 1.37}}, "heights_Å": [1.8], "spacing_Å": 13.0, "hidden_share": 0.24, "widest_opening_Å": 8.4, "charge_e": 0.85, "protons_on_the_face": {"O–H": 5}, "dipole_e_Å": 0.66, "levels_from_the_vacuum_eV": {"highest_filled": -6.38, "lowest_empty": -5.51}}, {"molecules": 2, "per_nm2": 1.4, "bonds_to_the_face": {"C–O": {"for_each_molecule": 1.0, "mean_Å": 1.39}}, "heights_Å": [1.8, 3.4], "spacing_Å": 4.8, "hidden_share": 0.47, "widest_opening_Å": 6.7, "charge_e": 0.76, "protons_on_the_face": {"O–H": 4}, "dipole_e_Å": 0.91, "levels_from_the_vacuum_eV": {"highest_filled": -5.97, "lowest_empty": -5.21}}, {"molecules": 3, "per_nm2": 2.0, "bonds_to_the_face": {"C–O": {"for_each_molecule": 1.0, "mean_Å": 1.38}}, "heights_Å": [1.8, 3.3, 3.4], "spacing_Å": 4.9, "hidden_share": 0.69, "widest_opening_Å": 3.8, "charge_e": 0.78, "protons_on_the_face": {"O–H": 3}, "dipole_e_Å": 1.25, "levels_from_the_vacuum_eV": {"highest_filled": -5.67, "lowest_empty": -4.65}}, {"molecules": 4, "per_nm2": 2.7, "is": "the full layer", "bonds_to_the_face": {"C–O": {"for_each_molecule": 1.0, "mean_Å": 1.37}}, "heights_Å": [1.7, 3.3, 3.5, 5.6], "spacing_Å": 4.3, "hidden_share": 0.85, "widest_opening_Å": 2.0, "charge_e": 0.76, "protons_on_the_face": {"O–H": 2}, "dipole_e_Å": 1.55, "levels_from_the_vacuum_eV": {"highest_filled": -5.37, "lowest_empty": -4.3}}, {"molecules": 5, "per_nm2": 3.4, "is": "one more than the full layer", "bonds_to_the_face": {"C–O": {"for_each_molecule": 1.0, "mean_Å": 1.36}}, "heights_Å": [3.4, 3.6, 4.2, 4.3, 5.2], "spacing_Å": 4.1, "hidden_share": 0.94, "widest_opening_Å": 1.7, "charge_e": 0.75, "protons_on_the_face": {"O–H": 1}, "dipole_e_Å": 1.64, "levels_from_the_vacuum_eV": {"highest_filled": -4.83, "lowest_empty": -4.23}}]}, "full_layer": {"criterion": "By our own criterion the layer is full once further molecules would each gain over 0.6 eV less than the first, on average. That includes 0.1 eV, as its first molecule lies deeper than in the separate calculation on the clean face. The rest is the least limit that we use.", "molecules": 4, "per_nm2": 2.7, "count_by_each_method_among_the_listed_coverages": {"r²SCAN+rVV10": 4, "rev-vdW-DF2": 4, "optB88-vdW": 4, "HSE06-D3(BJ)": 4}}, "values": [{"quantity": "the energy of adding the first molecule", "eV": {"r²SCAN+rVV10": -1.92, "rev-vdW-DF2": -1.86, "optB88-vdW": -2.07, "HSE06-D3(BJ)": -1.84}, "agreement": "The slab's 4 methods with dispersion agree on the sign, and span 0.23 eV, or 12% of r²SCAN+rVV10's value."}, {"quantity": "the mean energy of adding a molecule, up to the full layer", "eV": {"r²SCAN+rVV10": -1.73, "rev-vdW-DF2": -1.65, "optB88-vdW": -1.85, "HSE06-D3(BJ)": -1.73}, "agreement": "The slab's 4 methods with dispersion agree on the sign, and span 0.20 eV, or 12% of r²SCAN+rVV10's value."}], "notes": ["HSE06-D3(BJ)'s values are less sure, since the program warned of the clean slab, the cell with 1 molecule, the cell with 2 molecules, the cell with 3 molecules, the cell with 4 molecules, the cell with 5 molecules and the layer with a hole (dispersion reference change)."], "structure": {"about": "The full layer as r²SCAN+rVV10 relaxed it, in Å, without the hydrogens on carbon. The vacuum lies along +z.", "cell_in_the_plane": [[13.0, 0.0], [-6.5, 11.26]], "molecules": ["C 0.94 9.64 18.21; C 0.62 8.19 18.55; C -0.01 7.47 17.40; C 0.50 6.46 16.69; C 1.88 5.92 16.91; C 1.94 4.78 17.93", "C -2.75 9.15 20.05; C -4.24 9.31 19.76; C -4.64 8.69 18.47; C -5.56 7.74 18.28; C -6.35 7.08 19.38; C -7.42 6.13 18.85", "C 11.11 -0.99 20.24; C 10.60 0.42 19.91; C 11.21 0.94 18.65; C 11.92 2.06 18.48; C 12.25 3.03 19.56; C 13.52 2.62 20.31", "C 5.84 2.13 18.08; C 7.21 1.76 18.66; C 8.07 2.96 18.96; C 8.06 3.67 20.09; C 7.23 3.36 21.30; C 8.09 2.82 22.45"], "atoms_of_the_face_that_they_are_bonded_to": "O -1.27 7.94 17.11; O 8.90 3.28 17.94; O 10.98 0.12 17.59; O -3.92 9.19 17.39"}, "notes_on_the_results": {"doubts": ["D3's coefficients for Mo switch near these structures, by a step of about 0.18 eV for each such atom, so HSE06-D3(BJ)'s values are less sure."]}, "run_times": ["search for a layer's packing with the learned potential PET-MAD and D3(BJ), 6 runs (122 to 207 atoms): 392 to 912 s each on 32 vCPUs (AMD EPYC).", "r²SCAN+rVV10 relaxation, with the learned potential PET-MAD choosing the steps, 4 runs (105 to 185 atoms): 28 to 227 s each on 16 vCPUs (AMD EPYC, Intel Xeon).", "r²SCAN+rVV10 single point, with a search for lower electronic states, 9 runs (105 to 201 atoms): 155 to 675 s each on 16 vCPUs (AMD EPYC, Intel Xeon).", "anneals by molecular dynamics, and relaxations with a learned potential, and not DFT, 6 runs (121 to 201 atoms): 42 to 165 s each on one shared H100.", "r²SCAN+rVV10 start of a relaxation, with the learned potential PET-MAD choosing the steps, 30 runs (121 to 201 atoms): 70 to 511 s each on 16 vCPUs (AMD EPYC, Intel Xeon).", "r²SCAN+rVV10 relaxation of a molecule in the DFT code, with the learned potential PET-MAD choosing the steps (16 atoms): 64 s on 8 vCPUs (AMD EPYC).", "r²SCAN+rVV10 single point of a molecule in the DFT code, with a search for lower electronic states (16 atoms): 82 s on 8 vCPUs (AMD EPYC).", "search for a layer's weakest molecule with the learned potential PET-MAD and D3(BJ) (173 atoms): 163 s on 16 vCPUs (AMD EPYC).", "rev-vdW-DF2 single point, with a search for lower electronic states, 6 runs (105 to 185 atoms): 51 to 178 s each on 16 vCPUs (AMD EPYC, Intel Xeon).", "optB88-vdW single point, with a search for lower electronic states, 6 runs (105 to 185 atoms): 57 to 189 s each on 16 vCPUs (AMD EPYC, Intel Xeon).", "HSE06-D3(BJ) single point, with a search for lower electronic states (105 atoms): 25 s on one H200.", "HSE06-D3(BJ) single point, with a search for lower electronic states, 5 runs (121 to 185 atoms): 439 to 2,032 s each on 16 vCPUs (AMD EPYC, Intel Xeon).", "rev-vdW-DF2 single point of a molecule in the DFT code, with a search for lower electronic states (16 atoms): 60 s on 8 vCPUs (AMD EPYC).", "optB88-vdW single point of a molecule in the DFT code, with a search for lower electronic states (16 atoms): 50 s on 8 vCPUs (AMD EPYC).", "HSE06-D3(BJ) single point of a molecule in the DFT code, with a search for lower electronic states (16 atoms): 47 s on 8 vCPUs (AMD EPYC)."]}